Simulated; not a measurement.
{"formula": "Cu2MnSnSe2S2", "space_group": "C2", "property": "phonon spectrum", "method": {"name": "harmonic phonons by finite displacements in r²SCAN", "program": "The DFT code for the forces and phonopy 4.13 for the dynamical matrices, with our own scripts for the force constants, their interpolation and the sums", "known_error": "In our tests of r²SCAN on magnetic insulators, mostly with a U, the highest optical frequency at Γ, without any longitudinal shift, was typically 1% from the measured one and at worst 35% (17 crystals), and the entropy, which lacks the spins' part, up to 22% too low (4). Those tests had phonopy's usual interpolation, and not this one, which hasn't been tested against measurement. It's least sure for the softest sound waves, which it can make too stiff or too soft, and so for the displacements, above all in layers, chains or molecules."}, "notes": ["The force constants are from frozen waves at 6 distinct wavevectors, on a superlattice that is at least 11 Å across.", "The sums over the modes are given whether or not the crystal survives to each temperature, and leave out anharmonicity, thermal expansion and the spins' part.", "An instability between the calculated wavevectors could be missed, as could a weak one to a uniform strain.", "The Debye temperature is that of a Debye spectrum with the same mean frequency, and can lie far from the usual one, which rests on the sound waves.", "Wavevectors q are in the reciprocal axes of the conventional cell.", "The values leave out spin–orbit coupling.", "The remaining notes are on the crystal's structure and ground state.", "r²SCAN can choose the wrong magnetic order, or give one to a crystal that really has none."], "caution": "Some of these results are doubtful; see the notes after them.", "structure": {"cell": {"a": 12.428, "b": 5.614, "c": 5.63, "beta": 116.69}, "sites": [["Cu", "4c", 0.2503, 0, 0.2788], ["Mn", "2a", 0, 0.4815, 0], ["Sn", "2b", 0, 0.0066, 0.5], ["Se", "4c", 0.138, 0.746, 0.8919], ["S", "4c", 0.1333, 0.2512, 0.3821]], "relaxed_in": "r²SCAN", "starting_structure": "a calculated one from the Open Quantum Materials Database"}, "values": {"has_imaginary_modes": false, "highest_frequency_cm-1": 327, "optical_frequencies_at_gamma_cm-1": [62, 62, 72, 88, 88, 91, 131, 150, 164, 171, 171, 192, 206, 213, 229, 260, 272, 284, 294, 307, 320], "frequencies_at_zone_boundary_cm-1": {"q = (1/2, 1/2, 1/2)": [46, 50, 51, 53, 55, 65, 78, 86, 130, 132, 140, 150, 172, 174, 195, 206, 213, 231, 268, 272, 281, 294, 307, 325], "q = (1, 0, 0)": [48, 49, 59, 62, 63, 74, 76, 78, 111, 113, 151, 159, 169, 176, 193, 206, 211, 233, 268, 271, 280, 297, 307, 327], "q = (0, 0, 1/2)": [49, 57, 67, 67, 73, 76, 86, 91, 115, 129, 136, 143, 169, 179, 195, 197, 217, 230, 266, 274, 288, 297, 311, 324], "q = (1, 0, 1/2)": [49, 58, 61, 70, 72, 76, 88, 91, 111, 125, 132, 153, 171, 174, 191, 204, 213, 231, 271, 271, 288, 289, 317, 326], "q = (1/2, 1/2, 0)": [49, 60, 63, 67, 71, 78, 86, 94, 112, 126, 131, 152, 170, 176, 187, 208, 214, 229, 267, 276, 284, 292, 317, 325]}, "dispersion_cm-1": {"(ζ, 0, 0)": {"ζ = 0": [0, 0, 0, 62, 62, 72, 88, 88, 91, 131, 150, 164, 171, 171, 192, 206, 213, 229, 260, 272, 284, 294, 307, 320], "ζ = 1/4*": [18, 18, 32, 61, 62, 71, 86, 87, 90, 131, 151, 164, 169, 173, 192, 204, 214, 229, 261, 273, 283, 294, 309, 320], "ζ = 1/2*": [33, 33, 60, 61, 62, 69, 81, 84, 86, 130, 151, 162, 169, 175, 193, 203, 214, 231, 263, 273, 282, 294, 309, 322], "ζ = 3/4*": [44, 44, 60, 61, 66, 76, 76, 80, 93, 125, 151, 160, 169, 176, 193, 205, 212, 233, 266, 273, 281, 296, 308, 325], "ζ = 1": [48, 49, 59, 62, 63, 74, 76, 78, 111, 113, 151, 159, 169, 176, 193, 206, 211, 233, 268, 271, 280, 297, 307, 327]}, "(0, ζ, 0)": {"ζ = 0": [0, 0, 0, 62, 62, 72, 88, 88, 91, 131, 150, 164, 171, 171, 192, 206, 213, 229, 260, 272, 284, 294, 307, 320], "ζ = 1/4*": [34, 38, 56, 65, 68, 75, 79, 86, 98, 131, 144, 159, 172, 174, 191, 206, 212, 229, 263, 275, 285, 293, 310, 322], "ζ = 1/2*": [53, 59, 60, 63, 76, 79, 83, 94, 111, 126, 133, 152, 172, 174, 187, 210, 212, 229, 267, 275, 283, 294, 317, 324], "ζ = 3/4*": [51, 58, 63, 63, 67, 73, 80, 84, 116, 116, 143, 156, 170, 175, 188, 209, 213, 231, 268, 273, 280, 297, 313, 325], "ζ = 1": [48, 49, 59, 62, 63, 74, 76, 78, 111, 113, 151, 159, 169, 176, 193, 206, 211, 233, 268, 271, 280, 297, 307, 327]}, "(0, 0, ζ)": {"ζ = 0": [0, 0, 0, 62, 62, 72, 88, 88, 91, 131, 150, 164, 171, 171, 192, 206, 213, 229, 260, 272, 284, 294, 307, 320], "ζ = 1/8*": [18, 22, 35, 63, 65, 72, 83, 89, 93, 131, 149, 161, 170, 173, 193, 205, 214, 230, 261, 273, 284, 294, 308, 321], "ζ = 1/4*": [33, 41, 62, 65, 69, 74, 80, 88, 94, 131, 146, 155, 170, 176, 194, 202, 215, 231, 263, 273, 284, 296, 309, 322], "ζ = 3/8*": [44, 54, 65, 67, 72, 77, 84, 92, 102, 130, 141, 147, 170, 178, 194, 199, 216, 231, 265, 274, 286, 296, 310, 324], "ζ = 1/2": [49, 57, 67, 67, 73, 76, 86, 91, 115, 129, 136, 143, 169, 179, 195, 197, 217, 230, 266, 274, 288, 297, 311, 324]}}, "density_of_states": {"bin_width_cm-1": 20, "percent_of_modes": [0, 1, 10, 16, 7, 2, 7, 6, 9, 4, 8, 4, 0, 8, 8, 4, 4]}, "mean_frequency_cm-1": 167, "mean_frequency_by_element_cm-1": {"Cu": 112, "Mn": 157, "Sn": 137, "Se": 150, "S": 257}, "debye_temperature_of_the_mean_frequency_K": 320, "widest_gap_cm-1": 27, "branch_groups": [{"branches": 14, "range_cm-1": [0, 179], "kinetic_energy_percent": {"Cu": 40, "Se": 27, "Sn": 15, "Mn": 12}}, {"branches": 3, "range_cm-1": [187, 217], "kinetic_energy_percent": {"Se": 54, "Mn": 30}}, {"branches": 1, "range_cm-1": [229, 233], "kinetic_energy_percent": {"Se": 55, "Sn": 41}}, {"branches": 4, "range_cm-1": [260, 297], "kinetic_energy_percent": {"S": 81}}, {"branches": 2, "range_cm-1": [307, 327], "kinetic_energy_percent": {"S": 83, "Sn": 13}}], "zero_point_energy_meV_per_atom": 31.0, "vibrational_free_energy_meV_per_atom": {"50 K": 30, "100 K": 25, "200 K": 4, "298 K": -28, "600 K": -169, "1000 K": -414}, "vibrational_entropy_J_per_K_mol_atoms": {"50 K": 5.1, "100 K": 13.4, "200 K": 26.6, "298 K": 35.7, "600 K": 52.5, "1000 K": 65.1}, "isochoric_heat_capacity_J_per_K_mol_atoms": {"50 K": 8.4, "100 K": 15.8, "200 K": 21.6, "298 K": 23.3, "600 K": 24.5, "1000 K": 24.8}, "isochoric_specific_heat_at_298_K_J_per_g_K": 0.357, "mean_on_site_force_constant_N_per_m": {"Cu": 59, "Mn": 99, "Sn": 185, "Se": 125, "S": 136}, "rms_displacement_along_one_axis_at_298_K_Å": {"Cu": 0.137, "Mn": 0.117, "Sn": 0.1, "Se": 0.105, "S": 0.105}, "rms_displacement_along_one_axis_at_0_K_Å": {"Cu": 0.055, "Mn": 0.051, "Sn": 0.039, "Se": 0.044, "S": 0.052}, "rms_displacement_by_axis_at_298_K_Å": {"Cu": {"a": 0.138, "b": 0.135, "c": 0.136}, "Mn": {"a": 0.122, "b": 0.116, "c": 0.115}, "Sn": {"a": 0.098, "b": 0.101, "c": 0.101}, "Se": {"a": 0.106, "b": 0.107, "c": 0.106}, "S": {"a": 0.102, "b": 0.106, "c": 0.107}}}, "ground_state": {"method": "r²SCAN", "program": "dft", "energy_above_hull_meV_per_atom": 25, "magnetic_order": "antiferromagnetic"}, "notes_on_the_results": {"notes": ["For the interpolation, each force constant is shared among its pair's periodic images, with weights that fall as the seventh power of their distance, and the shares are then adjusted to meet Born and Huang's conditions of rotational invariance and zero stress. That leaves the modes at the superlattice's own wavevectors as they were calculated.", "No Born charges could be had, so the LO–TO splitting is left out near Γ, and the top of each band of modes may be too low. So may the highest frequency, and any gap between the bands may be too wide or not be real.", "The zone's boundary is listed only where a wave doubles the cell. The softest mode there has 53% of its kinetic energy on Cu and 28% on Se. Cu moves furthest.", "The forces are those of its calculated antiferromagnetic order at 0 K.", "The dispersion's lines are in the reciprocal axes of the conventional cell, and run from Γ up to the wave that doubles the primitive cell. A point with * is interpolated, which is least sure for the lowest branches, and can make a real mode imaginary, or an imaginary one real. Without the LO–TO splitting, its longitudinal modes may be too low at ζ = 0, and any interpolated point is less sure.", "The remaining notes are on the crystal's structure and ground state.", "Without a U, the gap in r²SCAN of a compound with moments on an open d shell can be several times too narrow."]}, "run_times": {"this_property": ["r²SCAN single point, 114 runs (spin-polarised): from 22 s (16 atoms, 144 k-points) to 2.0 min (32 atoms, 72 k-points) on 16 vCPUs (AMD EPYC), summing to 2.0 h.", "PBEsol+U single point, 4 runs (16 atoms, spin-polarised): from 10 s (25 k-points, light settings) to 24 s (30 k-points) on 4 vCPUs (AMD EPYC), summing to 71 s.", "PBEsol+U single point (16 atoms, 288 k-points, spin-polarised): 32 s on 16 vCPUs (AMD EPYC).", "PBEsol+U search for the lowest filling of the orbitals, 2 runs (16 atoms, 15 k-points, spin-polarised, light settings): 15 to 36 s each on 4 vCPUs (AMD EPYC).", "PBEsol+U relaxation (16 atoms, 120 k-points, spin-polarised, 7 steps): 49 s on 16 vCPUs (AMD EPYC).", "PBEsol+U single point with band energies, 2 runs (16 atoms, 288 k-points, spin-polarised): 29 s (bands at 5 k-points) and 82 s (bands at 183 k-points) on 16 vCPUs (AMD EPYC).", "phonopy, phonon spectrum and thermal properties from given force constants (8 atoms): 1 s on 4 vCPUs (AMD EPYC).", "phonopy, phonon spectrum and thermal properties from given force constants (8 atoms): 3 s on 1 vCPU (Intel Xeon).", "phonopy, phonon density of states from given force constants (8 atoms): 1 s on 1 vCPU (Intel Xeon).", "phonopy, phonon dispersion from given force constants (8 atoms): 1 s on 1 vCPU (Intel Xeon).", "Together these used 33 vCPU-hours."]}}